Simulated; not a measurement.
{"material": "amorphous SiO₂/largely crystalline HfO₂ with an oxide layer of 75% P and 25% Nd", "family": "dipole layers between amorphous silica and largely crystalline hafnia", "design": {"dopant": "P", "codopant": "Nd", "share": 25}, "added_cations_1e14_per_cm2": {"Nd": 1.81, "P": 5.44}, "method": "Learned potentials made this structure. NEP89 quenched the two films, and PET-MAD relaxed them, and then, with every mass set to 25 u, melted the middle of the stack at 5000 K, held it at 3200 K for 4.5 ps, cooled it to 1400 K in 9 ps and then to 100 K, and relaxed it. r²SCAN in our DFT code at 500 eV (PAW, Γ point, dipole correction) then relaxed it for up to 12 steps, towards 0.12 eV/Å. Atoms tagged 0 stayed where the potentials put them, and those tagged 2 moved as one body. The undoped stacks' and crystalline oxides' values were calculated beforehand in our DFT code, with the same PAW files. A threshold shift is the vacuum step of a blank, which is the same stack with a layer of HfO₂, less this stack's. The learned potential is poor for open 4f shells, so it melted La in place of Nd, and only the DFT relaxation tells the two apart. There Nd is trivalent, with its 4f electrons held in the core, so their levels are left out of the gap. In trials with P alone, no chain of bonds joined the silica to the hafnia in 3 of 16 cells. The shift of such a cell is that of two separate faces with the oxide between them, and not of a bonded gate stack.", "check_against_measurements": "This method missed its check: for six elements, differences between mean shifts were 0.32 V off, where 0.25 was allowed and predicting no change gives 0.44. That supports a large change's direction, and not its size. The other quantities are unchecked. No measured shift was compared for Nd. No measured shift was compared for P.", "limits": "There is no silicon channel, gate metal or fixed charge, and the layer was put at the interface by hand. The potentials have no explicit long-range electrostatics. PET-MAD's energies favour large dipoles more than r²SCAN's do, so it probably exaggerates differences between layers. The slab's free faces can set its gap. The melt's height is fixed by an assumed volume for each oxide, which the added thickness mostly repeats.", "note": "This is one small glass. Its step scatters from glass to glass by 0.6 to 1.2 V, depending on the layer, so only the mean of many is a prediction. A state's shares are as our DFT code divides it among the atoms, and another division would give other shares.", "caution": "Some of these results are doubtful; see the notes after them.", "zero_of_the_shifts": "The blank only adds HfO₂ to HfO₂, which should shift nothing, yet its vacuum step lies 0.26 ± 0.05 V from that of the stack with no layer, for an unknown cause. So the zero of these shifts is unsure by about that much, and those from the blank were mostly more negative than the measured ones.", "threshold_shift_of_all_cells_V": {"mean": -0.706, "standard_error": 0.099, "cells": 126, "mean_from_the_stack_with_no_layer": -0.432}, "r2SCAN": {"vacuum_step_hafnia_less_silica_eV": 0.916, "slab_gap_eV": 3.192, "highest_filled_state_shares": {"O": 0.95, "Si": 0.0, "Hf": 0.01, "P": 0.03, "Nd": 0.0}, "lowest_empty_state_shares": {"O": 0.68, "Si": 0.31, "Hf": 0.0, "P": 0.01, "Nd": 0.0}, "threshold_shift_V": -2.592, "largest_force_left_eV_per_angstrom": 0.111, "dopants": {"Nd": {"effective_coordination_number": 5.69, "oxygen_bond_angstrom": 2.407, "share_of_its_oxygens_on_Si": 0.25, "share_of_its_oxygens_on_Hf": 0.58}, "P": {"effective_coordination_number": 3.92, "oxygen_bond_angstrom": 1.535, "share_of_its_oxygens_on_Si": 0.35, "share_of_its_oxygens_on_Hf": 0.43}}, "Si_O_Si_bridges": 42, "oxygens_on_one_Si": 12, "O_O_bonds": 0}, "structure_from_the_learned_potentials": {"cell_angstrom": [10.5, 10.5, 30.0], "elements": "O O O O Si O O Si Si Si O O Si O O O O Si Si O O O O O Si Si O Si O O O O O Si Si Si O Si Si Si Si O O O O O O Si O O O O O O O O O O Si Si Si O O Si O O Si O O O Si O O O Hf O O Hf O O O Hf O O Hf O Hf Hf O O O O Hf Hf Hf O O O Hf Hf O O O O O O O Hf Hf Hf Hf O O Hf Hf O O O O Hf O O Hf Hf O Hf O Hf O O O Hf O O O O O O Hf O O O O O P P P O O O Nd Nd O O O O O O O P O P O O O O O O P O", "tags": "01001011111001110110111010011010100000000111001001101010000100000110111021211212122221222112111221122222221111111222111112112112121212122222121111111111111111111111111111", "positions_angstrom": [[6.782, 2.084, 7.358], [9.687, 7.71, 13.255], [2.41, 1.189, 8.155], [6.141, 0.869, 5.118], [1.999, 6.972, 11.038], [6.708, 7.78, 6.387], [5.258, 7.09, 12.285], [0.632, 0.864, 12.144], [10.137, 5.294, 9.616], [5.477, 5.913, 13.382], [2.384, 5.861, 12.178], [4.824, 8.987, 5.239], [7.979, 6.825, 6.805], [5.278, 2.461, 11.734], [5.02, 5.67, 9.933], [0.946, 6.036, 10.187], [10.348, 5.186, 8.04], [2.396, 0.446, 9.599], [8.121, 7.442, 9.731], [9.706, 1.882, 7.761], [1.235, 0.909, 10.635], [7.448, 9.822, 18.025], [6.5, 7.69, 10.04], [5.014, 4.557, 7.555], [4.742, 2.08, 10.259], [10.426, 5.354, 6.425], [1.465, 5.712, 5.973], [1.578, 0.964, 14.998], [2.15, 9.404, 9.166], [2.702, 5.34, 8.25], [8.723, 5.944, 10.092], [10.083, 3.88, 5.868], [1.676, 1.038, 13.338], [9.359, 0.531, 8.595], [7.016, 2.098, 5.745], [4.957, 0.007, 5.846], [5.346, 5.989, 5.297], [6.513, 0.741, 8.215], [1.21, 9.049, 7.878], [5.143, 7.518, 5.906], [9.977, 2.309, 6.214], [8.626, 4.025, 14.882], [10.131, 10.131, 12.308], [2.384, 7.345, 14.186], [9.336, 6.486, 5.929], [7.905, 10.429, 8.234], [3.738, 0.82, 10.379], [2.366, 6.455, 7.124], [0.948, 1.643, 5.879], [6.413, 6.233, 14.595], [6.056, 1.361, 9.616], [7.331, 5.355, 6.994], [1.099, 8.22, 11.483], [8.602, 1.874, 5.405], [4.03, 3.37, 9.569], [1.222, 7.476, 7.669], [6.362, 3.542, 5.345], [3.753, 7.246, 6.77], [2.174, 0.802, 6.559], [5.074, 7.09, 10.689], [5.979, 4.816, 6.275], [10.334, 9.829, 8.154], [5.356, 10.391, 7.444], [4.13, 4.898, 8.872], [1.809, 9.721, 6.531], [3.466, 7.515, 10.47], [6.537, 3.22, 12.344], [3.577, 0.885, 5.739], [9.13, 1.275, 10.082], [6.211, 4.76, 12.481], [10.044, 8.534, 11.961], [8.545, 7.534, 8.124], [7.677, 5.634, 23.055], [0.654, 6.166, 19.263], [2.425, 6.753, 23.352], [2.544, 7.342, 21.204], [0.609, 1.302, 18.8], [9.427, 1.502, 23.353], [7.29, 1.977, 18.866], [7.675, 8.16, 22.863], [6.538, 3.638, 16.035], [4.175, 4.17, 24.452], [4.167, 2.913, 22.869], [5.926, 8.126, 24.815], [2.425, 1.504, 23.353], [8.352, 7.581, 18.884], [5.928, 6.752, 23.347], [4.175, 9.419, 24.45], [2.428, 5.319, 24.882], [2.991, 4.345, 20.097], [3.013, 9.613, 17.239], [0.672, 8.16, 22.866], [7.605, 7.918, 20.802], [0.573, 0.842, 20.622], [4.036, 2.811, 20.697], [5.929, 5.318, 24.875], [0.674, 2.91, 22.871], [4.106, 10.076, 19.912], [5.775, 0.452, 19.109], [5.927, 1.502, 23.352], [9.426, 2.874, 24.823], [2.423, 8.126, 24.821], [5.926, 0.066, 24.878], [2.427, 0.068, 24.879], [4.175, 0.387, 23.06], [7.675, 2.91, 22.868], [9.755, 3.608, 17.58], [0.35, 4.152, 15.968], [7.675, 5.715, 16.028], [9.425, 5.212, 18.702], [4.339, 8.349, 20.73], [4.501, 5.014, 17.788], [7.445, 5.185, 17.924], [0.676, 9.415, 24.45], [7.676, 9.414, 24.448], [9.427, 0.065, 24.88], [5.955, 3.995, 20.224], [6.433, 9.409, 20.398], [5.907, 6.975, 21.166], [7.631, 2.801, 20.723], [9.38, 6.957, 21.259], [7.677, 0.385, 23.061], [2.719, 5.478, 18.517], [5.88, 3.763, 18.243], [9.425, 8.123, 24.818], [0.648, 7.771, 20.616], [7.454, 7.692, 16.564], [7.678, 4.168, 24.448], [5.878, 1.588, 21.188], [9.425, 5.317, 24.877], [4.606, 2.21, 18.862], [0.677, 4.167, 24.455], [2.444, 1.568, 21.225], [5.925, 2.878, 24.82], [10.246, 9.544, 20.617], [0.677, 0.384, 23.06], [0.678, 5.632, 23.062], [2.425, 2.877, 24.825], [9.428, 6.751, 23.348], [4.167, 8.162, 22.866], [9.339, 1.647, 21.214], [4.175, 5.636, 23.06], [8.792, 4.322, 20.254], [3.75, 7.602, 18.802], [9.268, 2.578, 10.914], [2.597, 8.364, 18.036], [2.543, 5.929, 13.745], [0.735, 2.25, 15.499], [0.707, 10.219, 15.48], [8.096, 1.631, 15.653], [9.568, 0.947, 17.345], [0.345, 7.949, 15.303], [9.683, 5.968, 16.3], [7.878, 3.039, 11.353], [4.003, 5.38, 13.934], [9.015, 8.444, 10.652], [3.106, 0.952, 15.632], [1.796, 4.481, 17.153], [2.068, 7.276, 17.114], [7.563, 2.912, 15.136], [4.457, 9.36, 15.11], [8.157, 8.525, 17.635], [9.98, 3.704, 10.157], [9.546, 8.938, 17.142], [6.88, 2.547, 13.764], [1.508, 4.998, 14.354], [5.109, 0.347, 17.109], [1.582, 8.852, 19.043], [4.058, 10.283, 16.166], [10.111, 2.214, 12.144]]}, "structure_after_r2SCAN": {"cell_angstrom": [10.5, 10.5, 30.0], "elements": "O O O O Si O O Si Si Si O O Si O O O O Si Si O O O O O Si Si O Si O O O O O Si Si Si O Si Si Si Si O O O O O O Si O O O O O O O O O O Si Si Si O O Si O O Si O O O Si O O O Hf O O Hf O O O Hf O O Hf O Hf Hf O O O O Hf Hf Hf O O O Hf Hf O O O O O O O Hf Hf Hf Hf O O Hf Hf O O O O Hf O O Hf Hf O Hf O Hf O O O Hf O O O O O O Hf O O O O O P P P O O O Nd Nd O O O O O O O P O P O O O O O O P O", "tags": "01001011111001110110111010011010100000000111001001101010000100000110111021211212122221222112111221122222221111111222111112112112121212122222121111111111111111111111111111", "positions_angstrom": [[6.782, 2.084, 7.358], [9.852, 7.689, 13.294], [2.41, 1.189, 8.155], [6.141, 0.869, 5.118], [2.05, 6.988, 11.025], [6.708, 7.78, 6.387], [5.349, 7.13, 12.248], [0.667, 0.856, 12.144], [10.176, 5.283, 9.629], [5.616, 5.974, 13.365], [2.5, 5.898, 12.154], [4.824, 8.987, 5.239], [7.979, 6.825, 6.805], [5.343, 2.478, 11.733], [5.029, 5.687, 9.904], [0.99, 6.014, 10.196], [10.348, 5.186, 8.04], [2.406, 0.446, 9.604], [8.156, 7.432, 9.747], [9.706, 1.882, 7.761], [1.224, 0.896, 10.607], [7.724, 9.866, 17.883], [6.533, 7.683, 9.987], [5.014, 4.557, 7.555], [4.755, 2.09, 10.286], [10.426, 5.354, 6.425], [1.465, 5.712, 5.973], [1.776, 0.946, 14.943], [2.18, 9.408, 9.137], [2.702, 5.34, 8.25], [8.753, 5.924, 10.078], [10.083, 3.88, 5.868], [1.778, 1.046, 13.262], [9.359, 0.531, 8.595], [7.016, 2.098, 5.745], [4.957, 0.007, 5.846], [5.346, 5.989, 5.297], [6.513, 0.741, 8.215], [1.21, 9.049, 7.878], [5.143, 7.518, 5.906], [9.977, 2.309, 6.214], [8.865, 4.089, 14.736], [10.157, 10.132, 12.298], [2.554, 7.528, 14.036], [9.336, 6.486, 5.929], [7.905, 10.429, 8.234], [3.737, 0.84, 10.391], [2.366, 6.455, 7.124], [0.948, 1.643, 5.879], [6.616, 6.258, 14.527], [6.044, 1.358, 9.604], [7.331, 5.355, 6.994], [1.134, 8.239, 11.411], [8.602, 1.874, 5.405], [4.043, 3.375, 9.573], [1.222, 7.476, 7.669], [6.362, 3.542, 5.345], [3.753, 7.246, 6.77], [2.174, 0.802, 6.559], [5.111, 7.107, 10.668], [5.979, 4.816, 6.275], [10.334, 9.829, 8.154], [5.356, 10.391, 7.444], [4.13, 4.898, 8.872], [1.809, 9.721, 6.531], [3.509, 7.542, 10.433], [6.605, 3.251, 12.329], [3.577, 0.885, 5.739], [9.137, 1.281, 10.071], [6.26, 4.788, 12.432], [10.105, 8.526, 11.991], [8.545, 7.534, 8.124], [8.003, 5.666, 22.934], [0.945, 6.192, 19.141], [2.751, 6.786, 23.23], [2.865, 7.365, 21.064], [0.853, 1.371, 18.671], [9.753, 1.534, 23.232], [7.642, 1.985, 18.724], [8.001, 8.193, 22.742], [6.838, 3.63, 15.98], [4.501, 4.202, 24.33], [4.493, 2.945, 22.747], [6.252, 8.158, 24.693], [2.751, 1.537, 23.232], [8.633, 7.625, 18.76], [6.253, 6.784, 23.225], [4.501, 9.451, 24.328], [2.754, 5.352, 24.76], [3.313, 4.384, 20.022], [3.37, 9.537, 17.042], [0.998, 8.192, 22.744], [7.917, 7.973, 20.7], [0.902, 0.925, 20.487], [4.366, 2.848, 20.603], [6.255, 5.35, 24.754], [1.0, 2.943, 22.749], [4.41, 10.048, 19.737], [6.061, 0.471, 18.99], [6.252, 1.534, 23.23], [9.752, 2.907, 24.702], [2.749, 8.159, 24.7], [6.252, 0.098, 24.757], [2.753, 0.1, 24.758], [4.501, 0.42, 22.938], [8.001, 2.942, 22.746], [9.948, 3.652, 17.499], [0.605, 4.147, 15.945], [7.942, 5.76, 15.94], [9.679, 5.282, 18.636], [4.649, 8.339, 20.606], [4.765, 5.004, 17.663], [7.701, 5.262, 17.823], [1.001, 9.448, 24.329], [8.002, 9.447, 24.327], [9.752, 0.097, 24.759], [6.267, 4.014, 20.11], [6.768, 9.462, 20.274], [6.227, 7.008, 21.033], [7.951, 2.805, 20.613], [9.697, 7.006, 21.116], [8.002, 0.418, 22.94], [3.001, 5.468, 18.432], [6.166, 3.79, 18.139], [9.751, 8.156, 24.696], [0.964, 7.82, 20.492], [7.763, 7.752, 16.427], [8.003, 4.2, 24.327], [6.201, 1.6, 21.052], [9.751, 5.35, 24.756], [4.922, 2.224, 18.76], [1.002, 4.199, 24.333], [2.781, 1.601, 21.094], [6.251, 2.91, 24.698], [10.61, 9.604, 20.484], [1.002, 0.416, 22.939], [1.004, 5.664, 22.94], [2.75, 2.909, 24.704], [9.754, 6.783, 23.227], [4.493, 8.194, 22.744], [9.649, 1.682, 21.091], [4.501, 5.668, 22.939], [9.064, 4.372, 20.17], [4.054, 7.565, 18.652], [9.304, 2.582, 10.902], [2.919, 8.328, 17.873], [2.695, 6.079, 13.716], [0.969, 2.255, 15.441], [0.925, 10.19, 15.402], [8.453, 1.676, 15.479], [9.698, 0.996, 17.32], [0.576, 7.934, 15.306], [9.947, 6.007, 16.252], [7.916, 3.086, 11.28], [4.133, 5.504, 13.94], [9.045, 8.41, 10.69], [3.334, 0.934, 15.491], [2.063, 4.413, 17.113], [2.361, 7.253, 16.943], [7.848, 2.953, 15.035], [4.82, 9.455, 14.91], [8.446, 8.568, 17.52], [10.051, 3.684, 10.139], [9.834, 9.014, 17.063], [7.065, 2.588, 13.706], [1.65, 5.213, 14.39], [5.379, 0.409, 16.956], [1.899, 8.835, 18.86], [4.363, 10.309, 16.002], [10.132, 2.207, 12.132]]}, "notes_on_the_results": {"known_limit": "Where our DFT code holds a lanthanide's 4f shell in the core, it uses pslibrary's PAW files with an added f projector. That projector was set by agreement with VASP, so a repeat in VASP isn't wholly independent. "}, "run_times": ["melt and quench of 2 cells with the learned potential PET-MAD, 64 runs (170 atoms): 2,519 to 5,143 s each on 4 vCPUs (AMD EPYC, Intel Xeon).", "r²SCAN relaxation in our DFT code, 127 runs (170 atoms): 147 to 1,183 s each on 16 vCPUs (AMD EPYC, Intel Xeon).", "HSE06 single point in our DFT code, 4 runs (170 atoms): 701 to 963 s each on 16 vCPUs (Intel Xeon).", "r²SCAN relaxation in our DFT code (170 atoms): 905 s on 16 vCPUs (Intel Xeon)."]}